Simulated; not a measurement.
{"formula": "K3Co(CN)6", "space_group": "P2_1/c", "property": "band gap", "method": {"name": "HSE06, without phonons or spin–orbit coupling, but for the values that name the coupling", "program": "dft", "known_error": "In our tests on eight compounds of Cr, Fe, Co or Ni without moments, HSE06's gap was always wider than the measured one, by 0.5 to 2.3 eV, about as much as it lay above plain r²SCAN's."}, "notes": ["If this gap lies between the filled and the empty d levels of Co, HSE06 may overstate it, since in pyrite it sets such levels over 1 eV farther apart than GW does (Zhang and Jiang, 2021, Front. Chem. 9, 747972).", "HSE06's band edges were sought on its k-mesh, at points where the ground state's bands lie at or near their edges, and where its own levels pointed to a narrower gap. So a place that symmetry doesn't fix is usually taken from those bands, and is only rough.", "Coordinates of k are in the reciprocal axes of the conventional cell.", "The remaining notes are on the crystal's structure and ground state.", "r²SCAN puts the magnetic metals Cr, Fe and Co too low in energy beside many of their compounds, so this crystal's energy above the hull may be too high."], "structure": {"cell": {"a": 7.006, "b": 10.321, "c": 8.328, "beta": 107.45}, "sites": [["K", "2a", 0, 0, 0], ["K", "4e", 0.4988, 0.2292, 0.875], ["Co", "2c", 0, 0, 0.5], ["C", "4e", 0.1196, 0.1637, 0.5272], ["C", "4e", 0.1812, 0.5554, 0.8876], ["C", "4e", 0.1825, 0.5507, 0.2053], ["N", "4e", 0.1999, 0.2362, 0.0471], ["N", "4e", 0.2922, 0.5896, 0.8166], ["N", "4e", 0.2947, 0.5807, 0.3337]], "relaxed_in": "r²SCAN", "starting_structure": "a calculated one from the Materials Project"}, "values": {"band_gap_eV": 6.86, "gap_type": "indirect, but nearly direct", "valence_top_at": "Γ", "conduction_bottom_at": "near k = (0.3, 0, −0.3)", "least_direct_gap_eV": 6.87, "least_direct_gap_at": "zone-boundary point k = (0.5, 0, 0)", "band_gap_with_spin_orbit_eV": 6.84}, "ground_state": {"method": "r²SCAN", "program": "dft", "energy_above_hull_meV_per_atom": 49, "band_gap_eV": 4.84, "magnetic_order": "none"}, "notes_on_the_results": {"notes": ["The gap with spin–orbit coupling is HSE06's, less the 0.02 eV that the coupling takes from the gap in r²SCAN on this structure."]}, "run_times": {"this_property": ["HSE06 single point with band energies (32 atoms, 12 k-points, bands at 9 k-points): 35 s on 16 vCPUs (AMD EPYC).", "r²SCAN+SOC single point with band energies (32 atoms, 20 k-points, with a search for the band edges over many further k-points): 37 s on 16 vCPUs (AMD EPYC).", "Together these used 19 vCPU-minutes.", "Of these, the runs added for a study of the band edges with spin–orbit coupling (methods run: r²SCAN+SOC) used 9.9 vCPU-minutes.", "A calculation may also rest on runs that weren't added for it."]}}